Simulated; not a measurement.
{"title": "Co-reactant's ligand exchange, on α-cristobalite SiO₂(101) with 4.9 single silanols per nm²: first HfCp(NMe₂)₃ binds at O–H and loses NMe₂ as HNMe₂; and in this step H₂O replaces the grafted group's NMe₂ with OH, releasing HNMe₂", "sort": "co-reactant's ligand exchange", "process": "Steps of this sort occur in a co-reactant's half-cycle of atomic layer deposition. These molecules and this surface are one of many combinations that were calculated for comparison, and need not be a working process.", "equation": "O–Hf(C₅H₅)(NMe₂)₂* + H₂O → O–Hf(C₅H₅)(NMe₂)(OH)* + HNMe₂", "notation": "A star marks what is bound to the surface. The atoms before a grafted atom count the surface's hydrogens that its ligands have taken, and it may be bonded to more. Cp is cyclopentadienyl and NMe₂ is dimethylamido.", "surface": "α-cristobalite SiO₂(101) with 4.9 single silanols per nm², carrying the product of O–H* + HfCp(NMe₂)₃ → O–Hf(C₅H₅)(NMe₂)₂* + HNMe₂. Its Hf atom is bonded to one O of the face's own", "molecules": ["HfCp(NMe₂)₃, (cyclopentadienyl)tris(dimethylamido)hafnium", "H₂O, water", "HNMe₂, dimethylamine"], "series": [{"series": "on several surfaces: first HfCp(NMe₂)₃ binds at X–H and loses NMe₂ as HNMe₂; and in this step H₂O replaces the grafted group's NMe₂ with OH, releasing HNMe₂", "what_changes": "the surface", "here": "α-cristobalite SiO₂(101) with 4.9 single silanols per nm²"}, {"series": "on α-cristobalite SiO₂(101) with 4.9 single silanols per nm²: first M(C₅H₅)(NMe₂)₃ binds at O–H and loses NMe₂ as HNMe₂; and in this step H₂O replaces the grafted group's NMe₂ with OH, releasing HNMe₂", "what_changes": "the central atom M", "here": "Hf"}, {"series": "on α-cristobalite SiO₂(101) with 4.9 single silanols per nm²: first a precursor of Hf binds at O–H and loses NMe₂ as HNMe₂; and in this step H₂O replaces the grafted group's NMe₂ with OH, releasing HNMe₂", "what_changes": "the rest of the precursor", "here": "HfCp(NMe₂)₃"}, {"series": "on α-cristobalite SiO₂(101) with 4.9 single silanols per nm²: first HfCp(NMe₂)₃ binds at O–H and loses NMe₂ as HNMe₂; and in this step H₂O replaces the grafted group's L with OH, releasing HL", "what_changes": "which ligand L reacts", "here": "NMe₂"}, {"series": "on α-cristobalite SiO₂(101) with 4.9 single silanols per nm²: first HfCp(NMe₂)₃ binds at O–H and loses NMe₂ as HNMe₂; and in this step HY replaces the grafted group's NMe₂ with Y, releasing HNMe₂", "what_changes": "the molecule HY", "here": "H₂O"}, {"series": "on α-cristobalite SiO₂(101) with 4.9 single silanols per nm²: first HfCp(NMe₂)₃ binds at O–H and loses NMe₂ as HNMe₂; and in this step H₂O replaces the grafted group's NMe₂ with OH, releasing HNMe₂, with or without a helper, whose own adsorption counts in energies from the gas", "what_changes": "the helping molecule", "here": "none"}, {"series": "on α-cristobalite SiO₂(101) with 4.9 single silanols per nm²: H₂O replaces one NMe₂ of grafted HfCp(NMe₂)₃ after another", "what_changes": "the number of ligands already replaced", "here": 0}], "method": {"slab": "The slab was cut from the bulk crystal, with two sheets of tetrahedra. Its lowest layers are held at the bulk's places, and their cut bonds are capped with H. Its top was annealed with the learned potential PET-MAD-S 1.6, and r²SCAN+rVV10 then chose among several forms. The cell has r²SCAN+rVV10's own lattice constants. For this record DFT relaxed all but the 40 held atoms of the slab's 140 (HfSi₃₂C₉H₃₂N₂O₆₄), in a periodic cell of 12.86 by 12.86 Å at 99° (1.63 nm²) that is 27.5 Å high.", "dft": "Plane-wave PAW DFT in our DFT code, with a cutoff of 540 eV (around which the plane waves fade out), the Γ point alone, Gaussian smearing of 0.01 eV and a dipole correction. Each gas is one molecule in a box, at the same cutoff. Structures were converged on r²SCAN+rVV10's own forces, to 0.03 eV/Å unless a doubt says otherwise, by our optimiser, in which a learned potential only chooses the next point. Each energy is then a single point with a search for lower electronic states, magnetic ones included. The values in HSE06-D3(BJ), rev-vdW-DF2, RPBE and ωB97M-V are such single points on r²SCAN+rVV10's structures, and not those methods' own minima or saddles. RPBE has no dispersion term, so can put a state that dispersion binds, as it does a large adsorbed molecule, far too high.", "search": "Paths were searched with the potential PET-MAD (PET-MAD-S 1.6, learned from r²SCAN without spin), with D3(BJ) added. From 6 choices of reacting atoms it relaxed 254 poses with the bonds half made, tried to climb from 33 of them to saddles, and drove the bonds from 20 other starts, and found 46 paths, repeats included. The choices were of these sorts: at the grafted Hf, with the molecule's hydrogen going straight to the NMe₂; at the grafted Hf, with the molecule's proton passed on by an OH bonded to one Si. A second learned potential made 152 further searches for saddles and relaxed 200 poses of the adsorbed gas. The path that is given began as the second potential's proposal. 4 of the lowest paths were then tried in DFT. The record gives one that runs downhill from the gas if there is one, and otherwise the lowest, preferring those without side reactions. A lower path, or another reaction altogether, may exist. Any barrier between the gas and the path's start wasn't searched for in DFT.", "zero_point_terms": "They are harmonic, from the vibrations of 16 atoms at and around the reacting bonds, with all the others held. Each is for r²SCAN+rVV10's own states, and needn't suit a method whose value is between others.", "warnings": "The optimiser's points go through the program's interface for dynamics, which can warn of a trajectory's energy whenever the search jumps to an unrelated structure. A real change of electronic state at a given structure shows against its single point, and is then listed as a doubt."}, "known_errors": ["This sort of step missed our check against measurements. Against 4 measured apparent activation energies, of silanes with silica's OH and of water with Al–CH₃, with zero-point terms added, r²SCAN+rVV10 was off by 0.27 eV on average (31% of their mean size), and too low in 2. On the same structures the error was 0.26 eV (30%) in HSE06-D3(BJ), 0.28 eV (33%) in rev-vdW-DF2, 0.48 eV (56%) in RPBE. Of 5 differences over 0.3 eV between those cases, r²SCAN+rVV10 had the right sign in 3, and was off by 0.45 eV (55%) on average. One reference was measured in supercritical CO₂, and one is our slope through two measured rates. No barrier of a metal precursor, or on a nitride, was checked. As a rough test of energies, one molecule's ligand exchanges in r²SCAN+rVV10 released this share of a whole cycle's measured heat, which includes the film's condensation: 72% for Al₂O₃.", "In 97 random steps of this kind, searched with one potential, a second search with twice the tries found a path more than 0.1 eV lower, or one with no barrier, in 16, where barriers averaged 0.9 eV. Three slower ones hadn't ended, and neither search can find a mechanism that wasn't among its routes.", "On our structures, mostly of non-metals, VASP's single points repeated 133 of r²SCAN+rVV10's barriers to 0.008 eV on average (1% of their mean size), and 159 reaction energies to 0.012 eV (1%). A finer k-mesh moved such values by under 0.01 eV on average (under 1%), and by 0.17 eV at most.", "Energies are electronic ones, extrapolated to no smearing, with no zero-point, thermal or entropy terms and no spin–orbit coupling. They hold for this slab and coverage, and the slab's size wasn't varied for this case."], "reacting_bonds": {"site_and_mechanism": "at the grafted Hf, with the molecule's proton passed on by an OH bonded to one Si", "bonds_to_form": ["Hf112–O141", "H142–O104", "H108–N124"], "bonds_to_break": ["O141–H142", "O104–H108"], "bonds_free_to_break_or_stay": ["Hf112–N124"]}, "outcome": "No saddle was found, and the barrier is unknown. The path ran downhill, but from a shallow minimum 0.25 eV above the adsorbed complex, and the way there wasn't calculated. So from that complex this path needs at least that much.", "values": [{"quantity": "barrier", "definition": "No saddle was found, in r²SCAN+rVV10. The other methods didn't test that.", "eV": null}, {"quantity": "adsorption energy", "definition": "The energy of the adsorbed complex less that of the reactants apart. It's negative where the gas binds, before it reacts. Only places near the reacting sites were searched.", "eV": {"r²SCAN+rVV10": -0.79, "HSE06-D3(BJ)": -0.76, "rev-vdW-DF2": -0.72, "RPBE": -0.34, "ωB97M-V": -0.7}, "agreement": "The slab's 4 methods with dispersion agree on the sign, and span 0.09 eV, or 11% of r²SCAN+rVV10's value. RPBE, without dispersion, has the same sign as r²SCAN+rVV10.", "zero_point_term_to_add_eV": {"r²SCAN+rVV10": 0.11}}, {"quantity": "reaction energy", "definition": "The energy of the products apart less that of the reactants apart. It's negative where the step releases energy. The surface after was relaxed from this path's end, and may not be in its lowest form.", "eV": {"r²SCAN+rVV10": -0.64, "HSE06-D3(BJ)": -0.65, "rev-vdW-DF2": -0.61, "RPBE": -0.98, "ωB97M-V": -0.66}, "agreement": "The slab's 4 methods with dispersion agree on the sign, and span 0.05 eV, or 8% of r²SCAN+rVV10's value. RPBE, without dispersion, has the same sign as r²SCAN+rVV10.", "zero_point_term_to_add_eV": {"r²SCAN+rVV10": 0.08}}, {"quantity": "reaction energy before anything leaves", "definition": "The energy of the path's end less that of the reactants apart.", "eV": {"r²SCAN+rVV10": -1.03, "HSE06-D3(BJ)": -0.92, "rev-vdW-DF2": -0.85, "RPBE": -0.3, "ωB97M-V": -1.05}, "agreement": "The slab's 4 methods with dispersion agree on the sign, and span 0.20 eV, or 19% of r²SCAN+rVV10's value. RPBE, without dispersion, has the same sign as r²SCAN+rVV10.", "zero_point_term_to_add_eV": {"r²SCAN+rVV10": 0.18}}, {"quantity": "desorption energy of what leaves", "definition": "The energy of the products apart less that of the path's end. It includes the surface's relaxation afterwards, and no barrier to it was searched for.", "eV": {"r²SCAN+rVV10": 0.39, "HSE06-D3(BJ)": 0.27, "rev-vdW-DF2": 0.25, "RPBE": -0.67, "ωB97M-V": 0.39}, "agreement": "The slab's 4 methods with dispersion agree on the sign, and span 0.14 eV, or 36% of r²SCAN+rVV10's value. RPBE, without dispersion, has the opposite sign to r²SCAN+rVV10.", "zero_point_term_to_add_eV": {"r²SCAN+rVV10": -0.1}}], "notes": ["A separate search over sites and conformers found no product of this equation alone that lies more than 0.05 eV below this path's.", "DFT's first path began at -0.54 eV from the reactants apart in r²SCAN+rVV10, had no saddle, and left the barrier unknown. It then tried the proposed paths that have saddles. That gave a path whose saddles and end reach -1.03 eV, and whose last energy, with any further reactions, is -0.64 eV. It was less sound or not clearly better, so this record gives the first. The first's last energy is -0.64 eV."], "states": {"about": "All of these are r²SCAN+rVV10's, unless a key names another method. An atom's number is its place in the cell, and a bonded neighbour is any atom within about 1.3 times the sum of the covalent radii, which at a saddle can be a mere contact. Energies count from the surface before the step, with any arriving gas far away. Stiff vibrations are the harmonic ones above 1300 cm⁻¹, of the atoms around the reacting bonds alone. A slab's gap and edges are those of the whole thin slab at its k-points, surface states and underside included, so they aren't the material's own. Where a molecule has no bound empty level, its LUMO is a state of its box. The dipole is the whole cell's, and is positive where its positive end is on top.", "in_order": [{"state": "the surface before the step", "is": "a minimum", "lengths_Å": {"H108–N124": 4.72, "O104–H108": 0.97, "Hf112–N124": 2.1}, "bonded_neighbours_Å": {"O104": "H108 0.97, Si81 1.63", "H108": "O104 0.97", "Hf112": "O98 1.98, N133 2.01, N124 2.10, C114 2.48, C113 2.48, C117 2.50, C115 2.51, C116 2.52, C134 2.80", "N124": "C123 1.46, C125 1.46, Hf112 2.10"}, "bader_charges_e": {"O104": -1.45, "H108": 0.62, "Hf112": 2.42, "N124": -1.26}, "gap_eV": {"r²SCAN+rVV10": 4.27, "HSE06-D3(BJ)": 5.05}, "band_edges_from_the_vacuum_eV": {"r²SCAN+rVV10": {"highest_filled": -5.33, "lowest_empty": -1.06}, "HSE06-D3(BJ)": {"highest_filled": -5.92, "lowest_empty": -0.87}}, "dipole_e_Å": 0.47}, {"state": "the arriving gas", "is": "a molecule of H₂O", "lengths_Å": {"O141–H142": 0.96}, "stiff_vibrations_per_cm": [1642, 3811, 3913], "bonded_neighbours_Å": {"O141": "H142 0.96, H143 0.96", "H142": "O141 0.96"}, "bader_charges_e": {"O141": -1.13, "H142": 0.57}, "homo_lumo_gap_eV": {"r²SCAN+rVV10": 7.22, "HSE06-D3(BJ)": 7.97}}, {"state": "the adsorbed complex", "is": "a minimum off the path, the lowest that was found with the gas whole, which may lie at another site", "energy_eV": -0.79, "lengths_Å": {"O141–H142": 0.96, "H143–O105": 1.65, "O141–H103": 1.76}, "bonded_neighbours_Å": {"H103": "O100 0.97", "O105": "H109 1.04, Si82 1.61", "O141": "H142 0.96, H143 1.00", "H142": "O141 0.96", "H143": "O141 1.00"}, "bader_charges_e": {"H103": 0.65, "O105": -1.51, "O141": -1.23, "H142": 0.58, "H143": 0.65, "sum over the atoms from the gas": 0.01}, "gap_eV": {"r²SCAN+rVV10": 4.27, "HSE06-D3(BJ)": 5.03}, "dipole_e_Å": 0.76}, {"state": "the path's start", "is": "a minimum", "energy_eV": -0.54, "lengths_Å": {"Hf112–O141": 2.28, "H142–O104": 1.58, "H108–N124": 1.51, "O141–H142": 1.0, "O104–H108": 1.06, "Hf112–N124": 2.16}}, {"state": "the path's end", "is": "a minimum", "energy_eV": -1.03, "lengths_Å": {"Hf112–O141": 2.06, "H142–O104": 1.01, "H108–N124": 1.02, "O141–H142": 1.5, "O104–H108": 2.08, "Hf112–N124": 2.44}, "bonded_neighbours_Å": {"O104": "H142 1.01, Si81 1.60", "H108": "N124 1.02", "Hf112": "O98 1.96, O141 2.06, N133 2.15, N124 2.44, C113 2.49, C117 2.51, C114 2.51, C116 2.53, C115 2.55", "N124": "H108 1.02, C125 1.47, C123 1.48, Hf112 2.44", "O141": "H143 0.97, Hf112 2.06", "H142": "O104 1.01"}, "bader_charges_e": {"O104": -1.52, "H108": 0.43, "Hf112": 2.53, "N124": -1.12, "O141": -1.29, "H142": 0.65}, "gap_eV": {"r²SCAN+rVV10": 3.72, "HSE06-D3(BJ)": 4.71}, "dipole_e_Å": 0.74}, {"state": "the surface after the step", "is": "a minimum", "lengths_Å": {"Hf112–O141": 1.95, "H142–O104": 0.98, "O141–H142": 1.7}, "stiff_vibrations_per_cm": [3375, 3695], "bonded_neighbours_Å": {"O104": "H142 0.98, Si81 1.60", "Hf112": "O141 1.95, O98 1.98, N133 2.04, C113 2.49, C117 2.50, C116 2.51, C114 2.51, C115 2.53", "O141": "H143 0.97, Hf112 1.95", "H142": "O104 0.98"}, "bader_charges_e": {"O104": -1.5, "Hf112": 2.48, "O141": -1.28, "H142": 0.65}, "gap_eV": {"r²SCAN+rVV10": 4.23, "HSE06-D3(BJ)": 5.04}, "band_edges_from_the_vacuum_eV": {"r²SCAN+rVV10": {"highest_filled": -5.4, "lowest_empty": -1.16}, "HSE06-D3(BJ)": {"highest_filled": -5.99, "lowest_empty": -0.95}}, "dipole_e_Å": 0.38}, {"state": "the leaving gas", "is": "a molecule of C₂H₇N", "lengths_Å": {"H108–N124": 1.01}, "bonded_neighbours_Å": {"H108": "N124 1.01", "N124": "H108 1.01, C123 1.45, C125 1.45"}, "bader_charges_e": {"H108": 0.34, "N124": -1.03}, "homo_lumo_gap_eV": {"r²SCAN+rVV10": 5.15, "HSE06-D3(BJ)": 5.6}}]}, "structures": {"about": "Positions in Å of the reacting groups and the atoms that hold them, with the vacuum along +z. The slab is periodic in its plane, so two bonded atoms may be printed a cell apart. The minima and saddles are r²SCAN+rVV10's.", "the path's start": "Si81 5.15 12.36 12.79; O104 5.06 11.66 14.23; H108 4.43 12.01 15.02; Hf112 1.87 11.15 15.84; C123 3.78 13.78 16.10; N124 3.62 12.33 16.25; C125 4.57 11.85 17.26; H126 3.06 14.18 15.39; H127 3.65 14.31 17.05; H128 4.79 14.02 15.74; H129 4.37 12.29 18.24; H130 4.53 10.76 17.35; H131 5.60 12.11 16.99; O141 3.56 9.83 15.08; H142 4.26 10.33 14.58; H143 3.69 8.90 14.83", "the path's end": "Si81 5.18 12.30 12.81; O104 5.18 11.67 14.28; H108 4.26 11.71 16.15; Hf112 1.71 10.91 15.79; C123 3.73 13.61 16.36; N124 3.57 12.19 16.72; C125 3.98 11.93 18.12; H126 3.52 13.73 15.30; H127 3.06 14.24 16.93; H128 4.76 13.93 16.54; H129 3.26 12.36 18.81; H130 4.03 10.85 18.28; H131 4.96 12.36 18.32; O141 3.50 10.07 15.21; H142 4.52 10.94 14.52; H143 3.63 9.19 14.84"}, "run_times": ["search for the lowest product with the learned potential PET-MAD and D3(BJ), 2 runs (143 to 150 atoms): 523 to 647 s each on 16 vCPUs (Intel Xeon).", "first guesses at the step's saddles with the learned potential PET-MAD and D3(BJ), 2 runs (143 to 150 atoms): 430 to 600 s each on 16 vCPUs (AMD EPYC, Intel Xeon).", "relaxations with a learned potential, and not DFT, 3 runs (133 to 143 atoms): 38 to 60 s each on one shared H100.", "checks of the proposed structures with the learned potential PET-MAD and D3(BJ), 3 runs (143 to 150 atoms): 74 to 403 s each on 8 vCPUs (AMD EPYC, Intel Xeon).", "r²SCAN+rVV10 relaxation in our DFT code, with the learned potential PET-MAD choosing the steps, 19 runs (112 to 143 atoms): 32 to 288 s each on 16 vCPUs (AMD EPYC, Intel Xeon).", "r²SCAN+rVV10 single point in our DFT code, with a search for lower electronic states, 23 runs (112 to 143 atoms): 43 to 318 s each on 16 vCPUs (AMD EPYC, AMD EPYC 9755, Intel Xeon).", "r²SCAN+rVV10 relaxation of a molecule in our DFT code, with the learned potential PET-MAD choosing the steps (38 atoms): 103 s on 16 vCPUs (AMD EPYC).", "r²SCAN+rVV10 single point of a molecule in our DFT code, with a search for lower electronic states (38 atoms): 48 s on 16 vCPUs (AMD EPYC).", "search for the step's paths with the learned potential PET-MAD and D3(BJ) (143 atoms): 7,627 s on 16 vCPUs (AMD EPYC).", "searches for saddles and their ends with a learned potential, and not DFT, 3 runs (143 atoms): 17 to 293 s each on one shared H100.", "turning groups about their bonds, with no energies: 2 s on 4 vCPUs (AMD EPYC).", "r²SCAN+rVV10 relaxation of a molecule in our DFT code, with the learned potential PET-MAD choosing the steps, 4 runs (3 to 10 atoms): 12 to 76 s each on 8 vCPUs (AMD EPYC, Intel Xeon).", "r²SCAN+rVV10 single point of a molecule in our DFT code, with a search for lower electronic states, 4 runs (3 to 10 atoms): 15 to 30 s each on 8 vCPUs (AMD EPYC, Intel Xeon).", "r²SCAN+rVV10 search for saddles and their ends in our DFT code, with the learned potential PET-MAD choosing the steps, 2 runs (143 atoms): 1,861 to 9,100 s each on 16 vCPUs (AMD EPYC, Intel Xeon).", "rev-vdW-DF2 single point of a molecule in our DFT code, with a search for lower electronic states, 3 runs (3 to 10 atoms): 11 to 81 s each on 8 vCPUs (AMD EPYC, Intel Xeon).", "RPBE single point of a molecule in our DFT code, with a search for lower electronic states, 3 runs (3 to 10 atoms): 6 to 18 s each on 8 vCPUs (AMD EPYC, Intel Xeon).", "HSE06-D3(BJ) single point of a molecule in our DFT code, with a search for lower electronic states, 3 runs (3 to 10 atoms): 12 to 42 s each on 8 vCPUs (AMD EPYC, Intel Xeon).", "ωB97M-V single point of a molecule in our DFT code, with a search for lower electronic states, 3 runs (3 to 10 atoms): 34 to 90 s each on 8 vCPUs (AMD EPYC, AMD EPYC 9755).", "rev-vdW-DF2 single point in our DFT code, with a search for lower electronic states (140 atoms): 69 s on 16 vCPUs (AMD EPYC).", "RPBE single point in our DFT code, with a search for lower electronic states (140 atoms): 44 s on 16 vCPUs (AMD EPYC).", "HSE06-D3(BJ) single point in our DFT code, with a search for lower electronic states (140 atoms): 14 s on one H200.", "ωB97M-V single point in our DFT code, with a search for lower electronic states (140 atoms): 30 s on one H200.", "rev-vdW-DF2 single points on 3 structures in our DFT code, with a search for lower electronic states, 2 runs (143 atoms): 216 to 414 s each on 16 vCPUs (AMD EPYC, Intel Xeon).", "RPBE single points on 3 structures in our DFT code, with a search for lower electronic states, 2 runs (143 atoms): 147 to 207 s each on 16 vCPUs (AMD EPYC, Intel Xeon).", "HSE06-D3(BJ) single points on 3 structures in our DFT code, with a search for lower electronic states, 2 runs (143 atoms): 596 to 1,253 s each on 16 vCPUs (AMD EPYC, Intel Xeon).", "ωB97M-V single points on 3 structures in our DFT code, with a search for lower electronic states, 2 runs (143 atoms): 2,623 to 5,979 s each on 16 vCPUs (AMD EPYC, Intel Xeon).", "r²SCAN+rVV10 force constants by finite differences in our DFT code, 6 runs (133 to 143 atoms): 352 to 1,475 s each on 16 vCPUs (AMD EPYC, Intel Xeon).", "r²SCAN+rVV10 force constants by finite differences in our DFT code, 3 runs (3 to 10 atoms): 35 to 374 s each on 8 vCPUs (AMD EPYC, Intel Xeon)."]}